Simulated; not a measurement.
{"material": "amorphous Ti₀.₇Sm₀.₃O₁.₈₅ on 4H-SiC", "family": "amorphous insulators on GaN and silicon carbide", "design": {"channel": "4H-SiC", "host": "Ti", "guest": "Sm", "share": 0.3, "nitrogen": 0}, "what": "one cell of amorphous Ti₀.₇Sm₀.₃O₁.₈₅", "formula": "Sm10Ti24O63", "method": "Quenched from the melt with the learned potential PET-MAD, which also gave the vibrations, and relaxed with its cell in r²SCAN (our DFT code). The gap with vibrations is from one snapshot, so its difference from the gap at rest is noisy. A gap is at Γ. It passes over one filled level for every 20 anions, and up to as many empty ones that are spread over fewer than ten atoms. The number of empty levels that are passed over is 1 in r²SCAN, 1 in HSE06, and in dielectric-dependent PBE0 1 at rest and 2 in the snapshot. So those four gaps may not all end on the same level. With 1 empty level passed over in each, and the same filled ones, the gaps would be 3.43, 4.65, 5.12 and 4.88 eV. Our DFT code is version 0.2.0, and VASP is version 6.6.1, in our patched build r10. PET-MAD gives forces in two ways, as the gradient of its energy and by a quicker direct prediction, which needn't agree with it. This cell was quenched with the gradient, and the glasses in the method's own check against measurements with the direct forces. The optical permittivity is from r²SCAN in VASP.", "check_against_measurements": {"summary": "Barriers for holes were compared with 18 photoemission values from three groups, mostly of simple oxides on GaN. A change of insulator within one group's values was 0.63 eV off, against 1.03 eV for predicting no change, but among the metal oxides alone it was hardly better than predicting no change. Barriers for electrons failed the same check (1.6 eV off, no better than no change), and oxynitrides, the interface's own dipole and the other properties are unchecked.", "properties": {"barrier for holes": {"bar": "missed, with an error in a change of 0.63 eV, where 0.5 was allowed and predicting no change gives 1.03", "least_change_taken_as_resolved": "0.65 eV"}}, "failed": {"barrier for electrons": "an error in a change of 1.63 eV, against a bar of 0.50 and 1.60 for predicting no change"}}, "known_limit": "Against 12 measured cases on GaN and SiC, ten of this method's conduction edges were within about 0.8 eV, as often high as low. MgO's was about 3 eV too low, and that of an oxide of Al and Ti 1.5 eV too high. So a change in the barrier for electrons between insulators was no better than predicting none. Where our DFT code holds a lanthanide's 4f shell in the core, it uses pslibrary's PAW files with an added f projector. That projector was set by agreement with VASP, so a repeat in VASP isn't wholly independent.", "caveats": ["The learned potential treated Sm as Y. DFT has Sm with its 4f shell in the core, so the edges leave out any 4f levels.", "By our own rule, a cell is partly crystallised if its cations' strongest Bragg peak is over half a perfect crystal's. Glassy ones have 0.15 to 0.4 of it, and some lie between.", "The hybrid's gaps of these glasses can miss those of real films by about 2 eV either way. Silica's is 9.9 eV against a measured 8.9 (Afanas'ev and Stesmans, 2000), and MgO's barriers on GaN are 2.3 eV for holes and 0.1 for electrons, against a measured 1.2 and 2.8 (Supardan and colleagues, 2019)."], "quench_ps": 14.7, "partly_crystallised": false, "density_g_cm3": 4.716, "optical_permittivity_zz": 4.553, "gap_ev": {"r2scan": 3.432, "hse06": 4.645, "dielectric_dependent_pbe0": 5.118, "dielectric_dependent_pbe0_with_vibrations": 4.907}, "cations": {"Sm": {"anions_around": 7.4, "median_bond_angstrom": 2.394}, "Ti": {"anions_around": 5.375, "median_bond_angstrom": 1.917}}, "largest_force_left_ev_angstrom": 0.037, "structure_from_learned_potential": {"lattice_angstrom": [[10.816, 0.0, 0.0], [0.0, 10.816, 0.0], [0.0, 0.0, 10.816]], "sites_fractional": [["Sm", 0.1227, 0.6634, 0.2845], ["O", 0.0953, 0.9914, 0.9548], ["O", 0.9451, 0.7945, 0.0014], ["O", 0.8921, 0.4752, 0.6121], ["Ti", 0.359, 0.7103, 0.48], ["Ti", 0.8574, 0.8351, 0.7314], ["Ti", 0.6537, 0.4295, 0.0515], ["Ti", 0.4077, 0.0315, 0.4264], ["O", 0.8168, 0.9877, 0.8207], ["O", 0.2105, 0.3083, 0.4771], ["O", 0.6217, 0.1053, 0.1673], ["Ti", 0.2358, 0.9295, 0.8886], ["O", 0.0109, 0.8998, 0.7262], ["O", 0.8404, 0.2308, 0.7696], ["O", 0.2608, 0.5084, 0.2212], ["Ti", 0.8667, 0.3124, 0.9307], ["Ti", 0.5462, 0.6861, 0.2412], ["O", 0.6731, 0.7605, 0.31], ["Sm", 0.7352, 0.1674, 0.3269], ["O", 0.8776, 0.0187, 0.1114], ["O", 0.5851, 0.0118, 0.917], ["O", 0.0437, 0.7556, 0.4658], ["O", 0.4497, 0.795, 0.1522], ["O", 0.3054, 0.3011, 0.9914], ["Ti", 0.4649, 0.2103, 0.1931], ["Sm", 0.1411, 0.9228, 0.5714], ["O", 0.4532, 0.6648, 0.6368], ["O", 0.9544, 0.813, 0.2437], ["Ti", 0.7064, 0.1232, 0.7962], ["Sm", 0.362, 0.418, 0.3874], ["Sm", 0.6531, 0.9028, 0.4936], ["O", 0.6438, 0.8396, 0.6855], ["O", 0.4085, 0.1515, 0.5728], ["O", 0.2437, 0.0615, 0.4568], ["Sm", 0.0588, 0.6397, 0.9281], ["Sm", 0.0043, 0.0982, 0.7983], ["O", 0.6637, 0.0738, 0.6387], ["Ti", 0.2343, 0.1996, 0.6021], ["O", 0.5283, 0.328, 0.0827], ["O", 0.919, 0.2671, 0.3683], ["Ti", 0.9358, 0.4379, 0.2348], ["O", 0.4663, 0.6146, 0.3735], ["O", 0.67, 0.8587, 0.0631], ["O", 0.5232, 0.2866, 0.3221], ["O", 0.5755, 0.0852, 0.4314], ["Ti", 0.0189, 0.9196, 0.0988], ["Ti", 0.5456, 0.4247, 0.7259], ["O", 0.0657, 0.3278, 0.1861], ["O", 0.1732, 0.4842, 0.9832], ["O", 0.7383, 0.1858, 0.9663], ["O", 0.9202, 0.479, 0.8824], ["O", 0.9529, 0.6703, 0.7374], ["Ti", 0.2837, 0.8955, 0.1889], ["O", 0.2485, 0.5811, 0.4611], ["Ti", 0.9223, 0.8791, 0.4015], ["Ti", 0.8436, 0.3914, 0.4656], ["O", 0.5844, 0.2588, 0.7471], ["O", 0.633, 0.5873, 0.1254], ["O", 0.4782, 0.7523, 0.871], ["O", 0.7873, 0.9807, 0.3654], ["O", 0.1916, 0.5469, 0.7489], ["O", 0.9694, 0.5759, 0.1434], ["O", 0.4863, 0.3836, 0.5763], ["O", 0.228, 0.2881, 0.7462], ["O", 0.0211, 0.0027, 0.4188], ["Ti", 0.5124, 0.873, 0.9895], ["O", 0.2256, 0.758, 0.866], ["Sm", 0.0696, 0.586, 0.5752], ["Sm", 0.1118, 0.1733, 0.3325], ["O", 0.01, 0.5019, 0.3802], ["Ti", 0.7163, 0.0347, 0.0488], ["O", 0.6605, 0.547, 0.6794], ["Ti", 0.3146, 0.6625, 0.7526], ["O", 0.2737, 0.8036, 0.3418], ["O", 0.4465, 0.8763, 0.4829], ["O", 0.0048, 0.2413, 0.9485], ["Ti", 0.57, 0.2078, 0.5731], ["O", 0.2454, 0.751, 0.6206], ["O", 0.1706, 0.789, 0.1152], ["Ti", 0.2151, 0.3815, 0.1225], ["O", 0.082, 0.1313, 0.6163], ["O", 0.753, 0.6986, 0.8324], ["O", 0.8393, 0.84, 0.5616], ["O", 0.4142, 0.4918, 0.8173], ["O", 0.1489, 0.0068, 0.1981], ["O", 0.301, 0.2673, 0.2363], ["Sm", 0.8068, 0.7225, 0.1343], ["O", 0.784, 0.4653, 0.3303], ["O", 0.7131, 0.2884, 0.5012], ["Ti", 0.269, 0.3987, 0.8637], ["O", 0.3971, 0.0396, 0.2559], ["O", 0.8093, 0.373, 0.1027], ["Ti", 0.8244, 0.5488, 0.7624], ["O", 0.354, 0.9514, 0.0128], ["O", 0.6814, 0.4433, 0.8875], ["Ti", 0.5945, 0.705, 0.7493], ["O", 0.2492, 0.0055, 0.7469]]}, "structure_after_r2scan": {"lattice_angstrom": [[11.09, 0.044, 0.064], [0.044, 10.737, 0.007], [0.064, 0.007, 10.826]], "sites_fractional": [["Sm", 0.1268, 0.6632, 0.2827], ["O", 0.0928, 0.9904, 0.9587], ["O", 0.9445, 0.7987, 0.0052], ["O", 0.8859, 0.4722, 0.6093], ["Ti", 0.3597, 0.7133, 0.4805], ["Ti", 0.857, 0.8322, 0.7309], ["Ti", 0.652, 0.426, 0.0529], ["Ti", 0.4085, 0.0371, 0.4271], ["O", 0.8144, 0.9857, 0.82], ["O", 0.2118, 0.3215, 0.4871], ["O", 0.6139, 0.0935, 0.1599], ["Ti", 0.2343, 0.9326, 0.895], ["O", 0.0067, 0.897, 0.7233], ["O", 0.8374, 0.2332, 0.7708], ["O", 0.2693, 0.5074, 0.2147], ["Ti", 0.8601, 0.3108, 0.9333], ["Ti", 0.5407, 0.6883, 0.2369], ["O", 0.6658, 0.7615, 0.3044], ["Sm", 0.7347, 0.1652, 0.3148], ["O", 0.8694, 0.0166, 0.1142], ["O", 0.5847, 0.0125, 0.913], ["O", 0.0444, 0.7522, 0.4684], ["O", 0.4476, 0.7984, 0.1504], ["O", 0.313, 0.2971, 0.9945], ["Ti", 0.4633, 0.2055, 0.187], ["Sm", 0.1465, 0.9202, 0.5697], ["O", 0.4557, 0.6671, 0.6386], ["O", 0.9559, 0.8131, 0.2469], ["Ti", 0.7075, 0.1226, 0.7939], ["Sm", 0.3698, 0.4173, 0.3874], ["Sm", 0.6493, 0.8918, 0.4891], ["O", 0.6429, 0.8401, 0.6894], ["O", 0.4106, 0.1594, 0.5698], ["O", 0.2475, 0.0697, 0.46], ["Sm", 0.0606, 0.6384, 0.9268], ["Sm", 0.0058, 0.101, 0.7962], ["O", 0.6687, 0.0761, 0.6353], ["Ti", 0.2362, 0.2044, 0.6041], ["O", 0.5303, 0.322, 0.077], ["O", 0.9112, 0.2759, 0.3629], ["Ti", 0.9404, 0.437, 0.2349], ["O", 0.4671, 0.6204, 0.3741], ["O", 0.6664, 0.8536, 0.0564], ["O", 0.5263, 0.2804, 0.3129], ["O", 0.5747, 0.0835, 0.4308], ["Ti", 0.0129, 0.9217, 0.1019], ["Ti", 0.5478, 0.4241, 0.7262], ["O", 0.0718, 0.3302, 0.186], ["O", 0.1761, 0.4763, 0.9828], ["O", 0.7362, 0.1835, 0.9662], ["O", 0.9174, 0.4756, 0.8809], ["O", 0.9511, 0.6658, 0.7371], ["Ti", 0.2788, 0.9013, 0.1895], ["O", 0.2516, 0.5854, 0.4551], ["Ti", 0.9244, 0.876, 0.4072], ["Ti", 0.8335, 0.3978, 0.4619], ["O", 0.5862, 0.2578, 0.7466], ["O", 0.6249, 0.5834, 0.126], ["O", 0.4804, 0.7549, 0.8742], ["O", 0.791, 0.9763, 0.3684], ["O", 0.1995, 0.5457, 0.7527], ["O", 0.9742, 0.5728, 0.1385], ["O", 0.4932, 0.3857, 0.5762], ["O", 0.2275, 0.2851, 0.7537], ["O", 0.019, 0.0019, 0.4232], ["Ti", 0.51, 0.8774, 0.9897], ["O", 0.2315, 0.7609, 0.8656], ["Sm", 0.0742, 0.573, 0.5765], ["Sm", 0.1088, 0.1792, 0.3417], ["O", 0.0153, 0.4974, 0.376], ["Ti", 0.7134, 0.0286, 0.0431], ["O", 0.6605, 0.5471, 0.6831], ["Ti", 0.3194, 0.6618, 0.7542], ["O", 0.2732, 0.8102, 0.3427], ["O", 0.4376, 0.8809, 0.4873], ["O", 0.9947, 0.2399, 0.9562], ["Ti", 0.5723, 0.2073, 0.5714], ["O", 0.2495, 0.7449, 0.6216], ["O", 0.1726, 0.7938, 0.1122], ["Ti", 0.2211, 0.3779, 0.1238], ["O", 0.0852, 0.1419, 0.6088], ["O", 0.754, 0.6977, 0.8314], ["O", 0.8372, 0.8312, 0.5627], ["O", 0.4172, 0.4901, 0.8183], ["O", 0.146, 0.0092, 0.2014], ["O", 0.3049, 0.2653, 0.2389], ["Sm", 0.805, 0.7154, 0.1388], ["O", 0.7912, 0.4871, 0.3303], ["O", 0.7068, 0.2924, 0.4928], ["Ti", 0.276, 0.396, 0.8668], ["O", 0.3963, 0.0386, 0.2572], ["O", 0.8039, 0.3719, 0.1077], ["Ti", 0.8232, 0.5465, 0.7625], ["O", 0.3527, 0.9579, 0.0133], ["O", 0.6844, 0.4417, 0.8905], ["Ti", 0.5953, 0.7054, 0.7534], ["O", 0.2402, 0.0097, 0.7523]]}, "run_times": ["r²SCAN and HSE06 on the channel's crystal in our DFT code (8 atoms): 8 s on 16 vCPUs (Intel Xeon).", "melt and quench of the insulator on the channel with PET-MAD, 10 runs (274 atoms): 869 to 2,784 s each on 16 vCPUs (AMD EPYC, Intel Xeon).", "r²SCAN relaxation of the stack in our DFT code, 10 runs (370 atoms): 229 to 608 s each on 16 vCPUs (Intel Xeon).", "melt, quench and vibrations of the glass with PET-MAD, on its energy's gradient, 6 runs (97 atoms): 3,347 to 3,597 s each on 4 vCPUs (AMD EPYC).", "r²SCAN relaxation of the glass in our DFT code, 6 runs (97 atoms): 158 to 494 s each on 16 vCPUs (AMD EPYC).", "levels of the glass in our DFT code, once with HSE06 and twice with dielectric-dependent PBE0, 6 runs (97 atoms): 223 to 810 s each on 16 vCPUs (AMD EPYC, Intel Xeon)."]}